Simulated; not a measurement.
{"formula": "Be2GeSiN4", "space_group": "I-4", "property": "effective masses", "method": {"name": "r²SCAN without spin–orbit coupling or phonons, as the bare bands' conductivity masses, averaged over each edge's carriers at 300 K", "program": "The DFT code and BoltzTraP2 26.3.1", "known_error": "In our tests against HSE06 with spin–orbit coupling, r²SCAN's mean masses were 8% off for the electrons of 12 semiconductors and 13% off for the holes of nine, which were mostly too light."}, "notes": ["A carrier's mass is the harmonic mean over directions.", "The distance to the next band is the least at one k-point, among the states within 0.1 eV of the edge.", "Coordinates of k are in the reciprocal axes of the conventional cell.", "The remaining notes are on the crystal's structure and ground state.", "The gap in r²SCAN is typically 20 to 30% too narrow, by our tests."], "values": {"electron_mass_mₑ": 0.39, "electron_masses_by_direction_mₑ": {"in the ab plane": 0.45, "along c": 0.31}, "electron_density_of_states_mass_mₑ": 0.65, "effective_density_of_conduction_states_at_300_K_per_cm3": 1.3e+19, "conduction_bottom_at": "zone-boundary point k = (0, 0, 1)", "distance_to_the_next_conduction_band_eV": 0.0, "hole_mass_mₑ": 0.93, "hole_masses_by_direction_mₑ": {"in the ab plane": 0.87, "along c": 1.1}, "hole_density_of_states_mass_mₑ": 2.7, "effective_density_of_valence_states_at_300_K_per_cm3": 1.1e+20, "valence_top_at": "Γ", "distance_to_the_next_valence_band_eV": 0.0}, "structure": {"cell": {"a": 4.115, "c": 8.267}, "sites": [["Be", "2a", 0, 0, 0], ["Be", "2c", 0, 0.5, 0.25], ["Ge", "2b", 0, 0, 0.5], ["Si", "2d", 0, 0.5, 0.75], ["N", "8g", 0.2377, 0.2441, 0.8704]], "relaxed_in": "r²SCAN", "starting_structure": "a calculated one from the Open Quantum Materials Database"}, "ground_state": {"method": "r²SCAN", "program": "dft", "energy_above_hull_meV_per_atom": 7, "magnetic_order": "none"}, "notes_on_the_results": {"notes": ["Two bands meet at the conduction bottom.", "Two bands meet at the valence top."]}, "run_times": {"this_property": ["r²SCAN single point with band energies, 5 runs (8 atoms, 128 k-points): from 6 s (bands at 118 k-points) to 26 s (bands at 320 k-points) on 4 vCPUs, summing to 89 s.", "BoltzTraP2, band interpolation and Boltzmann transport (8 atoms, 5 bands, 638 irreducible k-points): 9 s on 4 vCPUs (Intel Xeon).", "Together these used 6.5 vCPU-minutes."]}}